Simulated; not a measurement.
{"formula": "RbHoSnBr6", "space_group": "P312", "property": "effective masses", "method": {"name": "r²SCAN+rVV10 without spin–orbit coupling or phonons, as the bare bands' conductivity masses, averaged over each edge's carriers at 300 K", "program": "Our DFT code and BoltzTraP2 26.3.1"}, "notes": ["A carrier's mass is the harmonic mean over directions.", "The distance to the next band is the least at one k-point, among the states within 0.1 eV of the edge.", "Spin–orbit coupling on its heavy atoms can change the masses markedly.", "Real 4f levels, which are left out, can lie within the gap, and then take the place of a band edge.", "Coordinates of k are in the reciprocal axes of the conventional cell.", "The remaining notes are on the crystal's structure and ground state.", "Ho is calculated as trivalent, with its 4f electrons held in the core, so their moment and levels are left out. Its PAW file is pslibrary's, regenerated with an added f projector that was set by agreement with VASP.", "The gap in r²SCAN+rVV10 is usually too narrow, but the 4f levels that are left out, above all Pr's and Tb's, can really lie inside a wide gap, and make the real one narrower still.", "With spin–orbit coupling a gap in r²SCAN+rVV10 is usually too narrow, so it needn't be nearer the real one than the gap without.", "The ground state's values with spin–orbit coupling are our DFT code's without it, plus the changes that VASP finds in r²SCAN, since our DFT code can't add it with our PAW files that hold 4f electrons in the core."], "caution": "Some of these results are doubtful; see the notes after them.", "values": {"electron_mass_mₑ": 1.5, "electron_masses_by_direction_mₑ": {"in the ab plane": 1.4, "along c": 1.7}, "electron_density_of_states_mass_mₑ": 2.0, "effective_density_of_conduction_states_at_300_K_per_cm3": 7.3e+19, "conduction_bottom_at": "near k = (0.67, −0.33, 0.21)", "distance_to_the_next_conduction_band_eV": 0.16, "hole_mass_mₑ": 5.1, "hole_masses_by_direction_mₑ": {"in the ab plane": 5.0, "along c": 5.3}, "hole_density_of_states_mass_mₑ": 5.7, "effective_density_of_valence_states_at_300_K_per_cm3": 3.4e+20, "valence_top_at": "near k = (0.67, −0.33, 0.21)", "distance_to_the_next_valence_band_eV": 1.09}, "structure": {"cell": {"a": 7.504, "c": 6.989}, "sites": [["Rb", "1a", 0, 0, 0], ["Ho", "1d", "1/3", "2/3", 0.5], ["Sn", "1f", "2/3", "1/3", 0.5], ["Br", "6l", 0.0188, 0.3829, 0.267]], "relaxed_in": "r²SCAN+rVV10", "starting_structure": "a calculated one from the Alexandria database"}, "ground_state": {"method": "r²SCAN+rVV10", "program": "our DFT code", "energy_above_hull_meV_per_atom": 33, "magnetic_order_without_4f_moments": "none"}, "notes_on_the_results": {"notes": ["The remaining notes are on the crystal's structure and ground state.", "The ground state's band edges weren't searched for again with spin–orbit coupling, so its gap with that may be too wide."], "on_the_method": {"known_error": "We have no test on bands as narrow as its holes', whose masses depend strongly on the functional, and whose real carriers often hop as small polarons."}}, "run_times": {"this_property": ["Our DFT code, r²SCAN+rVV10 single point with band energies, 2 runs (9 atoms, 36 k-points): 11 s (bands at 2 k-points) and 15 s (bands at 24 k-points) on 4 vCPUs (Intel Xeon).", "Our DFT code, r²SCAN+rVV10 single point with band energies, 4 runs (9 atoms, 36 k-points): from 12 s (bands at 127 k-points) to 32 s (bands at 320 k-points) on 16 vCPUs (Intel Xeon), summing to 81 s.", "BoltzTraP2, band interpolation and Boltzmann transport (9 atoms, 5 bands, 265 irreducible k-points): 6 s on 4 vCPUs (AMD EPYC).", "Together these used 24 vCPU-minutes."]}}